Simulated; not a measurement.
{"title": "Dissociative adsorption, on bare α-quartz SiO₂(0001), closed by siloxane bridges: SiH(NMe₂)₃ dissociates at its bond to NMe₂", "sort": "dissociative adsorption", "process": "Steps of this sort occur in chemical vapour and atomic layer deposition. These molecules and this surface are one of many combinations that were calculated for comparison, and need not be a working process.", "equation": "SiH(NMe₂)₃ → SiH(NMe₂)₂* + NMe₂*", "notation": "A star marks what is bound to the surface. NMe₂ is dimethylamido.", "surface": "bare α-quartz SiO₂(0001), closed by siloxane bridges", "molecules": ["SiH(NMe₂)₃, tris(dimethylamino)silane (3DMAS)"], "series": [{"series": "on several surfaces: SiH(NMe₂)₃ dissociates at its bond to NMe₂", "what_changes": "the surface", "here": "bare α-quartz SiO₂(0001), closed by siloxane bridges"}, {"series": "on bare α-quartz SiO₂(0001), closed by siloxane bridges: a precursor of Si dissociates at its bond to NMe₂", "what_changes": "the rest of the precursor", "here": "SiH(NMe₂)₃"}], "method": {"slab": "The slab was cut from the bulk crystal, with five planes of Si. Its lowest layers are held at the bulk's places, and their cut bonds are capped with OH. Its top was annealed with the learned potential PET-MAD-S 1.6, and r²SCAN+rVV10 then chose among several forms. The cell has r²SCAN+rVV10's own lattice constants. Its highest filled level lies at its back. For this record DFT relaxed all but the 56 held atoms of the slab's 126 (Si₃₅H₁₄O₇₇), in a periodic cell of 12.88 by 12.88 Å at 120° (1.44 nm²) that is 27.5 Å high. Any DFT that went into making the slab beforehand, as for its lattice constants, was done in our DFT code, another plane-wave PAW code.", "dft": "Plane-wave PAW DFT in VASP 6.6.1, with a cutoff of 500 eV, the Γ point alone, Gaussian smearing of 0.01 eV and a dipole correction. Each gas is one molecule in a box, at the same cutoff. The PAW datasets are VASP's C_GW_new, H_GW, N_GW_new, O_GW_new and Si, whose projectors are applied in real space on slabs. Structures were converged on r²SCAN+rVV10's own forces, to 0.03 eV/Å unless a doubt says otherwise, by our optimiser, in which a learned potential only chooses the next point. Each energy is then a single point from a fresh start, with its total moment held at a whole number. Where a closed shell on a slab had orbitals that polarise easily, or a narrow gap, a start with opposed moments was tried too, and a triplet if that won, if the gap was narrow or, in r²SCAN+rVV10, if one atom had filled and empty levels close together. A molecule with a small gap was tried at other total moments. Other methods began from r²SCAN+rVV10's moments, and on a slab kept an open shell's total. The lowest state is given, and that search can miss a lower one. The values in HSE06-D3(BJ), rev-vdW-DF2 and RPBE are such single points on r²SCAN+rVV10's structures, and not those methods' own minima or saddles. RPBE has no dispersion term, so can put a state that dispersion binds, as it does a large adsorbed molecule, far too high. Short launches in RPBE start each run, seed its spins, and print the charges of r²SCAN+rVV10's orbitals, which they then hold still. Their energies and forces, of which VASP can warn, aren't used.", "search": "Paths were searched with the potential PET-MAD (PET-MAD-S 1.6, learned from r²SCAN without spin), with D3(BJ) added. From 4 choices of reacting atoms it relaxed 288 poses with the bonds half made, tried to climb from 50 of them to saddles, and drove the bonds from 52 other starts, and found 27 paths, repeats included. A second learned potential made 181 further searches for saddles and relaxed 200 poses of the adsorbed gas. The path that is given began as the second potential's proposal. 4 of the lowest paths were then tried in DFT. The record gives one that runs downhill from the gas if there is one, and otherwise the lowest, preferring those without side reactions. Each saddle has a negative curvature in DFT, and was followed down on both sides. A lower path, or another reaction altogether, may exist. Any barrier between the gas and the path's start wasn't searched for in DFT.", "clusters": "A value “on a cluster” is the slab's in HSE06-D3(BJ), plus the named method's less HSE06-D3(BJ)'s on C6H27N3O7Si5, which is cut from each structure around the reacting atoms, with H on its 8 cut bonds. A gas is its own cluster. Those runs are PySCF's, all-electron and scalar-relativistic (X2C), with density fitting and no counterpoise correction. The functionals are in x2c-TZVPPall with added diffuse functions, and the VV10 and rVV10 terms are evaluated on densities that were converged without them. Whatever the cluster leaves out, such as most of a molecule's binding by dispersion, stays the hybrid's. As a test of the cut, the change from r²SCAN+rVV10 to HSE06-D3(BJ) in the barrier differs by 0.03 eV between cluster and slab, or 1% of that value. In six other cases, ωB97M-V's values on a cluster lay a mean 0.07 eV (6%) from its values on the whole slab in our DFT code, mostly binding more, and 0.19 eV (25%) for one adsorption.", "zero_point_terms": "They are harmonic, from the vibrations of 19 atoms at and around the reacting bonds, with all the others held. Each is for r²SCAN+rVV10's own states, and needn't suit a method whose value is between others. None is given for a value whose free molecule isn't wholly among those atoms. DFT's are from central differences of 0.03 Å, which soften the turning of an X–H, so that a free H₂'s or HF's reads up to about 200i cm⁻¹. "}, "known_errors": ["This sort of step missed our check against measurements. Against 2 measured activation energies of water's and methanol's sticking on Si(001), with zero-point terms added, r²SCAN+rVV10 was off by 0.45 eV on average (123% of their mean size), and too low in each. On the same structures the error was 0.27 eV (74%) in HSE06-D3(BJ), 0.33 eV (92%) in rev-vdW-DF2, 0.15 eV (40%) in RPBE. An apparent activation energy of sticking is only a rough measure of the saddle's energy from the gas. No precursor was checked. These checks, and any counts of repeated searches, are from calculations in our DFT code, another code. On our DFT code's structures for 81 cases, VASP's barriers and energies differed from that code's by a mean 0.016 eV in r²SCAN+rVV10 (1.4% of their mean size), by 0.009 eV or less in HSE06-D3(BJ) and RPBE (under 1%), and by 0.031 eV in rev-vdW-DF2 (3%). In the 38 quickest of 64 cases that were repeated whole, r²SCAN+rVV10's values differed by a median 0.013 eV (1%). But three of those searches ended with another path or site, and had values up to fourfold, or 1.5 eV, apart.", "In 97 random steps of this kind, searched with one potential, a second search with twice the tries found a path more than 0.1 eV lower, or one with no barrier, in 16, where barriers averaged 0.9 eV. Three slower ones hadn't ended, and neither search can find a mechanism that wasn't among its routes.", "In our DFT code, a finer k-mesh moved barriers and reaction energies by under 0.01 eV on average (under 1%), and by 0.17 eV at most.", "Energies are electronic ones, extrapolated to no smearing, with no zero-point, thermal or entropy terms and no spin–orbit coupling. They hold for this slab and coverage, and the slab's size wasn't varied for this case."], "doubts": ["This face is a dense and perfect network, which holds both Si atoms of an opened bridge close together. So a high energy here is probably mostly strain, and says little about an amorphous film's siloxane bridges."], "reacting_bonds": {"site_and_mechanism": "with the molecule's Si brought to an O atom bonded to two Si, and its N to a Si atom bonded to four O, across the bond between those", "bonds_to_form": ["Si127–O76", "N130–Si69"], "bonds_to_break": ["Si127–N130", "O76–Si69"]}, "outcome": "One saddle was found on the path.", "values": [{"quantity": "barrier", "definition": "The energy of the saddle less that of the path's start.", "eV": {"r²SCAN+rVV10": 3.58, "HSE06-D3(BJ)": 3.65, "rev-vdW-DF2": 3.38, "RPBE": 4.4, "ωB97M-V on a cluster": 3.5}, "agreement": "The slab's 3 methods with dispersion span 0.27 eV, or 8% of r²SCAN+rVV10's value.", "zero_point_term_to_add_eV": {"r²SCAN+rVV10": 0.01}}, {"quantity": "saddle's energy from the gas", "definition": "The energy of the saddle less that of the reactants apart. It's negative where the saddle lies below the gas's level.", "eV": {"r²SCAN+rVV10": 3.09, "HSE06-D3(BJ)": 3.02, "rev-vdW-DF2": 2.91, "RPBE": 4.76, "ωB97M-V on a cluster": 2.9}, "agreement": "The slab's 3 methods with dispersion agree on the sign, and span 0.18 eV, or 6% of r²SCAN+rVV10's value. RPBE, without dispersion, has the same sign as r²SCAN+rVV10."}, {"quantity": "reverse barrier", "definition": "The energy of the saddle less that of the path's end.", "eV": {"r²SCAN+rVV10": 0.15, "HSE06-D3(BJ)": 0.15, "rev-vdW-DF2": 0.11, "RPBE": 0.22, "ωB97M-V on a cluster": 0.12}, "agreement": "The slab's 3 methods with dispersion span 0.04 eV, or 27% of r²SCAN+rVV10's value.", "zero_point_term_to_add_eV": {"r²SCAN+rVV10": -0.03}}, {"quantity": "largest rise", "definition": "Each method's own largest rise from one state to a later one, between the reactants and the products, among the states that it calculated. In r²SCAN+rVV10 it's from the path's start to the saddle.", "eV": {"r²SCAN+rVV10": 3.58, "HSE06-D3(BJ)": 3.65, "rev-vdW-DF2": 3.38, "RPBE": 4.76, "ωB97M-V on a cluster": 3.5}, "agreement": "The slab's 3 methods with dispersion span 0.27 eV, or 8% of r²SCAN+rVV10's value.", "zero_point_term_to_add_eV": {"r²SCAN+rVV10": 0.01}}, {"quantity": "adsorption energy", "definition": "The energy of the path's start less that of the reactants apart. It's negative where the gas binds, before it reacts. Only places near the reacting sites were searched.", "eV": {"r²SCAN+rVV10": -0.49, "HSE06-D3(BJ)": -0.63, "rev-vdW-DF2": -0.46, "RPBE": 0.36, "ωB97M-V on a cluster": -0.6}, "agreement": "The slab's 3 methods with dispersion agree on the sign, and span 0.17 eV, or 35% of r²SCAN+rVV10's value. RPBE, without dispersion, has the opposite sign to r²SCAN+rVV10."}, {"quantity": "reaction energy"}], "notes": ["No rate is given, since the barrier or the vibrations that were calculated don't support one.", "HSE06-D3(BJ)'s exact exchange is on VASP's coarser grid (PRECFOCK = Fast). "], "states": {"about": "All of these are r²SCAN+rVV10's, unless a key names another method. An atom's number is its place in the cell, and a bonded neighbour is any atom within about 1.3 times the sum of the covalent radii, which at a saddle can be a mere contact. Energies count from the surface before the step, with any arriving gas far away. An imaginary wavenumber is from DFT's curvature along a direction that the optimiser's model gave, so its size is roughly a lower limit. A slab's gap and edges are those of the whole thin slab at its k-points, surface states and underside included, so they aren't the material's own. Where a molecule has no bound empty level, its LUMO is a state of its box. The dipole is the whole cell's, and is positive where its positive end is on top. Bader's charges are from VASP's smooth valence density, in basins that critic2 found, and in tests lay up to 0.23 e from those of our DFT code (about 6% of Si's, and 10% of H's). ", "in_order": [{"state": "the surface before the step", "is": "a minimum", "lengths_Å": {"O76–Si69": 1.6}, "bonded_neighbours_Å": {"Si69": "O76 1.60, O125 1.61, O81 1.61, O60 1.62", "O76": "Si69 1.60, Si91 1.61"}, "bader_charges_e": {"Si69": 3.24, "O76": -1.62}, "gap_eV": {"r²SCAN+rVV10": 6.52, "HSE06-D3(BJ)": 7.71}, "band_edges_from_the_vacuum_eV": {"r²SCAN+rVV10": {"highest_filled": -8.78, "lowest_empty": -2.26}, "HSE06-D3(BJ)": {"highest_filled": -9.72, "lowest_empty": -2.01}}, "dipole_e_Å": -0.37}, {"state": "the arriving gas", "is": "a molecule of SiC₆H₁₉N₃", "lengths_Å": {"Si127–N130": 1.71}, "bonded_neighbours_Å": {"Si127": "H128 1.49, N130 1.71, N148 1.72, N139 1.72", "N130": "C131 1.45, C129 1.45, Si127 1.71"}, "bader_charges_e": {"Si127": 2.98, "N130": -1.55}, "homo_lumo_gap_eV": {"r²SCAN+rVV10": 4.68, "HSE06-D3(BJ)": 5.06}}, {"state": "the path's start", "is": "a minimum", "energy_eV": -0.49, "lengths_Å": {"Si127–O76": 3.54, "N130–Si69": 4.49, "Si127–N130": 1.72, "O76–Si69": 1.6}, "bonded_neighbours_Å": {"Si69": "O76 1.60, O125 1.61, O81 1.61, O60 1.62", "O76": "Si69 1.60, Si91 1.60", "Si127": "H128 1.48, N148 1.72, N139 1.72, N130 1.72", "N130": "C131 1.45, C129 1.45, Si127 1.72"}, "bader_charges_e": {"Si69": 3.24, "O76": -1.62, "Si127": 2.98, "N130": -1.55, "sum over the atoms from the gas": 0.02}, "gap_eV": {"r²SCAN+rVV10": 2.62, "HSE06-D3(BJ)": 3.55}, "dipole_e_Å": -0.24}, {"state": "the saddle", "is": "a saddle", "energy_eV": 3.09, "lengths_Å": {"Si127–O76": 1.71, "N130–Si69": 1.72, "Si127–N130": 3.89, "O76–Si69": 2.61}, "angles_deg": {"N130–Si127–O76": 62, "Si69–O76–Si127": 121, "Si127–N130–Si69": 74, "O76–Si69–N130": 103}, "bonded_neighbours_Å": {"Si69": "O125 1.60, O81 1.66, O60 1.77, N130 1.72, Si88 2.56", "O76": "Si91 1.62, Si127 1.71", "Si127": "H128 1.48, N139 1.70, N148 1.70, O76 1.71", "N130": "C131 1.45, C129 1.45, Si69 1.72"}, "bader_charges_e": {"Si69": 3.15, "O76": -1.62, "Si127": 3.01, "N130": -1.53, "sum over the atoms from the gas": 0.17}, "gap_eV": {"r²SCAN+rVV10": 3.43, "HSE06-D3(BJ)": 4.39}, "dipole_e_Å": 0.21}, {"state": "the path's end", "is": "a minimum", "lengths_Å": {"Si127–O76": 1.67, "N130–Si69": 1.71, "Si127–N130": 4.26, "O76–Si69": 3.18}, "bonded_neighbours_Å": {"Si69": "O125 1.60, O81 1.64, O60 1.71, N130 1.71", "O76": "Si91 1.60, Si127 1.67", "Si127": "H128 1.48, O76 1.67, N139 1.70, N148 1.71", "N130": "C131 1.46, C129 1.46, Si69 1.71"}, "bader_charges_e": {"Si69": 3.17, "O76": -1.62, "Si127": 3.01, "N130": -1.57, "sum over the atoms from the gas": 0.15}, "gap_eV": {"r²SCAN+rVV10": 3.46, "HSE06-D3(BJ)": 4.43}, "dipole_e_Å": 0.14}]}, "structures": {"about": "Positions in Å of the reacting groups and the atoms that hold them, with the vacuum along +z. The slab is periodic in its plane, so two bonded atoms may be printed a cell apart. The minima and saddles are r²SCAN+rVV10's.", "the path's start": "O60 6.78 5.01 11.67; Si69 6.91 5.10 13.29; O76 7.94 6.25 13.67; O81 5.45 5.39 13.92; Si88 4.18 4.62 13.28; Si91 7.87 7.81 13.28; O125 7.44 3.69 13.85; Si127 8.69 6.35 17.12; H128 9.40 6.00 15.88; C129 8.53 3.58 17.22; N130 8.00 4.86 17.63; C131 7.12 4.75 18.78; H132 9.06 3.07 18.03; H133 9.23 3.71 16.39; H134 7.72 2.91 16.88; H135 6.77 5.74 19.09; H136 7.62 4.29 19.64; H137 6.23 4.14 18.55; C138 5.99 7.09 16.85; N139 7.38 7.46 17.04; C140 7.55 8.90 17.17; H141 5.91 6.01 16.68; H142 5.56 7.60 15.97; H143 5.38 7.35 17.72; H144 7.17 9.42 16.28; H145 8.60 9.15 17.29; H146 7.00 9.29 18.04; C147 9.65 7.62 19.39; N148 9.91 7.11 18.06; C149 11.32 7.02 17.74; H150 8.58 7.67 19.58; H151 10.07 8.63 19.52; H152 10.10 6.98 20.17; H153 11.86 6.35 18.42; H154 11.45 6.66 16.72; H155 11.79 8.01 17.82", "the saddle": "O60 6.37 4.42 12.14; Si69 6.32 4.56 13.91; O76 7.93 6.51 14.54; O81 5.16 5.73 13.77; Si88 3.94 4.92 13.04; Si91 7.86 7.77 13.53; O125 7.82 4.03 14.01; Si127 8.32 6.84 16.17; H128 9.66 7.45 16.15; C129 6.50 2.85 16.14; N130 5.84 3.94 15.44; C131 4.61 4.24 16.14; H132 6.72 3.15 17.17; H133 7.44 2.57 15.67; H134 5.85 1.96 16.18; H135 4.09 5.11 15.74; H136 4.84 4.45 17.20; H137 3.91 3.39 16.13; C138 5.79 7.74 16.80; N139 7.22 7.99 16.77; C140 7.58 9.35 17.11; H141 5.57 6.73 16.42; H142 5.25 8.45 16.16; H143 5.39 7.81 17.82; H144 7.09 10.07 16.44; H145 8.66 9.49 17.02; H146 7.29 9.59 18.14; C147 7.79 5.39 18.44; N148 8.32 5.41 17.09; C149 9.45 4.51 16.92; H150 6.93 6.04 18.54; H151 8.55 5.70 19.18; H152 7.48 4.37 18.71; H153 9.14 3.46 17.03; H154 9.88 4.62 15.93; H155 10.23 4.71 17.67", "the path's end": "O60 6.26 4.14 12.10; Si69 6.38 4.49 13.78; O76 8.20 6.85 14.88; O81 5.23 5.65 13.79; Si88 3.94 4.94 13.09; Si91 8.02 7.87 13.66; O125 7.96 4.71 13.69; Si127 8.18 7.26 16.50; H128 9.08 8.43 16.65; C129 7.31 3.05 16.01; N130 6.22 3.68 15.27; C131 4.98 3.52 16.04; H132 7.32 3.45 17.03; H133 8.28 3.27 15.58; H134 7.18 1.96 16.06; H135 4.22 4.25 15.76; H136 5.21 3.69 17.10; H137 4.56 2.51 15.95; C138 5.51 6.89 17.00; N139 6.66 7.77 17.06; C140 6.31 9.16 17.24; H141 5.83 5.86 16.83; H142 4.83 7.17 16.19; H143 4.94 6.92 17.95; H144 5.62 9.51 16.46; H145 7.21 9.79 17.20; H146 5.83 9.32 18.21; C147 8.43 5.69 18.74; N148 8.68 5.85 17.31; C149 9.90 5.18 16.88; H150 7.52 6.21 19.03; H151 9.27 6.07 19.35; H152 8.31 4.62 18.98; H153 9.84 4.10 17.09; H154 10.04 5.30 15.81; H155 10.78 5.57 17.40"}, "run_times": ["search for the step's paths with the learned potential PET-MAD and D3(BJ) (155 atoms): 22,808 s on 16 vCPUs (AMD EPYC).", "first guesses at the step's saddles with the learned potential PET-MAD and D3(BJ) (155 atoms): 842 s on 16 vCPUs (AMD EPYC).", "searches for saddles and their ends with a learned potential, and not DFT, 3 runs (155 atoms): 38 to 599 s each on one shared H100.", "relaxations with a learned potential, and not DFT, 2 runs (155 atoms): 24 to 97 s each on one shared H100.", "checks of the proposed structures with the learned potential PET-MAD and D3(BJ) (155 atoms): 360 s on 8 vCPUs (AMD EPYC).", "search for the lowest product with the learned potential PET-MAD and D3(BJ) (155 atoms): 520 s on 16 vCPUs (AMD EPYC).", "single points of a molecule or a capped cluster in HSE06-D3(BJ), ωB97M-V, r²SCAN+rVV10, in a triple-zeta basis, in PySCF (19 atoms): 223 s on 16 vCPUs (AMD EPYC).", "single points of a molecule or a capped cluster in HSE06-D3(BJ), ωB97M-V, r²SCAN+rVV10, in a triple-zeta basis, in PySCF (29 atoms): 279 s on 8 vCPUs (AMD EPYC).", "single points of a molecule or a capped cluster in HSE06-D3(BJ), ωB97M-V, r²SCAN+rVV10, in a triple-zeta basis, in PySCF, 3 runs (48 atoms): 486 to 584 s each on 32 vCPUs (AMD EPYC)."]}